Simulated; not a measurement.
{"formula": "MgSiAs2", "space_group": "I-42d", "property": "Bader charges", "method": {"name": "r²SCAN, with Bader's analysis of the density", "program": "our DFT code", "known_error": "In our tests on over 100 crystals, our DFT code's and VASP's mean charges of an element differed by 0.01 e in the median, and by about 0.3 e at most, in perchlorates, where our DFT code's match a calculation with all the electrons."}, "notes": ["A Bader charge is not an oxidation state: in a salt it's usually smaller, and in an alloy it also counts how the atoms share the space.", "Our own script averages the atoms' charges, and gives any maximum of the density on a bond between two like atoms of a non-metal or metalloid to those atoms.", "The remaining notes are on the crystal's structure and ground state.", "The gap in r²SCAN is typically 20 to 30% too narrow, by our tests."], "values": {"mean_charges_e": {"Mg": 1.6, "Si": 1.38, "As": -1.49}, "mean_basin_volumes_Å3": {"Mg": 7.2, "Si": 13.4, "As": 36.5}}, "structure": {"cell": {"a": 5.917, "c": 10.686}, "sites": [["Mg", "4a", 0, 0, 0], ["Si", "4b", 0, 0, 0.5], ["As", "8d", 0.2865, 0.25, 0.125]], "relaxed_in": "r²SCAN", "starting_structure": "a calculated one from the Materials Project"}, "ground_state": {"method": "r²SCAN", "program": "our DFT code", "energy_above_hull_meV_per_atom": 0, "magnetic_order": "none"}, "run_times": {"this_property": ["Our DFT code, r²SCAN single point with Bader charges (8 atoms, 200 k-points): 9 s on 4 vCPUs (AMD EPYC)."]}}